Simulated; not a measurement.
{"formula": "CeCo3B2", "space_group": "P6/mmm", "property": "magnetic order and moments", "units": {"net spin moment": "μB per formula unit", "spin moment of Ce": "μB", "spin moment of Co": "μB"}, "notes": ["An atom's calculated moment is the spin within a sphere whose radius is about 0.4 of its shortest bond. That isn't what is measured: in an ionic crystal it leaves out part of the ion's spin, a tenth in one test. So no difference from a measured moment is worked out.", "The measured volume is a single paper's, mostly at room temperature, and other papers' can differ from it by 1 or 2%.", "A hybrid's magnetic order is among a few collinear orders from r²SCAN's search.", "A ground state's net spin moment is of the spins alone.", "A ground state's spin moment of Ce is of the spin within an atomic sphere.", "A ground state's spin moment of Co is of the spin within an atomic sphere.", "A ground state's magnetic order is among collinear orders.", "The starting structure is a measured one from the Crystallography Open Database, with 6 atoms in the primitive cell.", "Each ground state has the lowest of a few collinear magnetic orders, which needn't be the real crystal's.", "A method without structure_from relaxed the crystal itself. Its time sums all of its runs on this crystal, with any search of magnetic orders. A method with structure_from starts from that ground state, whose runs its time leaves out, and so does one with relaxed_again_from, which then relaxes the crystal by its own method. Runs on elements and free atoms, which many crystals share, are mostly left out too. Machines differ, so like runs' times can differ severalfold. K-points are counted before symmetry."], "calculated": {"the local density approximation": [{"method": "LDA", "program": "our DFT code", "values": {"magnetic order": "none", "net spin moment": 0.0, "spin moment of Ce": 0.0, "spin moment of Co": 0.0}, "volume_above_measured_percent": -7.4, "vCPU_hours": 0.43, "longest_run": "Our DFT code, LDA single point (12 atoms, 288 k-points, spin-polarised, light settings): 66 s on 4 vCPUs (Intel Xeon)"}], "GGAs": [{"method": "AM05", "program": "VASP 6.6.1", "values": {"magnetic order": "none", "net spin moment": 0.0, "spin moment of Ce": 0.0, "spin moment of Co": 0.0}, "volume_above_measured_percent": -5.4}, {"method": "BLYP", "program": "our DFT code", "values": {"magnetic order": "none", "net spin moment": 0.0, "spin moment of Ce": 0.0, "spin moment of Co": 0.0}, "volume_above_measured_percent": 3.0, "vCPU_hours": 0.57, "longest_run": "Our DFT code, BLYP single point (12 atoms, 294 k-points, spin-polarised, light settings): 2.6 min on 4 vCPUs (Intel Xeon)"}, {"method": "PBE", "program": "our DFT code", "values": {"magnetic order": "none", "net spin moment": 0.0, "spin moment of Ce": 0.0, "spin moment of Co": 0.0}, "volume_above_measured_percent": -1.6, "vCPU_hours": 0.45, "longest_run": "Our DFT code, PBE single point (12 atoms, 288 k-points, spin-polarised, light settings): 67 s on 4 vCPUs (Intel Xeon)"}, {"method": "PBEsol", "program": "our DFT code", "values": {"magnetic order": "none", "net spin moment": 0.0, "spin moment of Ce": 0.0, "spin moment of Co": 0.0}, "volume_above_measured_percent": -5.0, "vCPU_hours": 0.6, "longest_run": "Our DFT code, PBEsol single point (12 atoms, 294 k-points, spin-polarised, light settings): 2.0 min on 4 vCPUs (Intel Xeon)"}, {"method": "revPBE", "program": "our DFT code", "values": {"magnetic order": "none", "net spin moment": 0.0, "spin moment of Ce": 0.0, "spin moment of Co": 0.0}, "volume_above_measured_percent": -0.1, "vCPU_hours": 0.56, "longest_run": "Our DFT code, revPBE single point (12 atoms, 288 k-points, spin-polarised, light settings): 1.8 min on 4 vCPUs (Intel Xeon)"}, {"method": "RPBE", "program": "our DFT code", "values": {"magnetic order": "none", "net spin moment": 0.0, "spin moment of Ce": 0.0, "spin moment of Co": 0.0}, "volume_above_measured_percent": 0.4, "vCPU_hours": 0.58, "longest_run": "Our DFT code, RPBE single point (12 atoms, 294 k-points, spin-polarised, light settings): 2.0 min on 4 vCPUs (Intel Xeon)"}], "GGAs with dispersion forces": [{"method": "BEEF-vdW", "program": "VASP 6.6.1", "values": {"magnetic order": "none", "net spin moment": 0.0, "spin moment of Ce": 0.0, "spin moment of Co": 0.0}, "volume_above_measured_percent": -0.3}, {"method": "optB86b-vdW", "program": "VASP 6.6.1", "values": {"magnetic order": "none", "net spin moment": 0.0, "spin moment of Ce": 0.0, "spin moment of Co": 0.0}, "volume_above_measured_percent": -2.9}, {"method": "optB88-vdW", "program": "VASP 6.6.1", "values": {"magnetic order": "none", "net spin moment": 0.0, "spin moment of Ce": 0.0, "spin moment of Co": 0.0}, "volume_above_measured_percent": -1.2}, {"method": "PBE+D3", "program": "our DFT code", "values": {"magnetic order": "none", "net spin moment": 0.0, "spin moment of Ce": 0.0, "spin moment of Co": 0.0}, "volume_above_measured_percent": -4.4, "vCPU_hours": 0.6, "longest_run": "Our DFT code, PBE+D3 single point (12 atoms, 294 k-points, spin-polarised, light settings): 1.9 min on 4 vCPUs (Intel Xeon)"}, {"method": "rev-vdW-DF2", "program": "VASP 6.6.1", "values": {"magnetic order": "none", "net spin moment": 0.0, "spin moment of Ce": 0.0, "spin moment of Co": 0.0}, "volume_above_measured_percent": -2.9}, {"method": "revPBE+D3", "program": "our DFT code", "values": {"magnetic order": "none", "net spin moment": 0.0, "spin moment of Ce": 0.0, "spin moment of Co": 0.0}, "volume_above_measured_percent": -5.3, "vCPU_hours": 0.54, "longest_run": "Our DFT code, revPBE+D3 single point (12 atoms, 288 k-points, spin-polarised, light settings): 2.7 min on 4 vCPUs (Intel Xeon)"}, {"method": "rVV10", "program": "VASP 6.6.1", "values": {"magnetic order": "none", "net spin moment": 0.0, "spin moment of Ce": 0.0, "spin moment of Co": 0.0}, "volume_above_measured_percent": 0.4}, {"method": "vdW-DF-cx", "program": "VASP 6.6.1", "values": {"magnetic order": "none", "net spin moment": 0.0, "spin moment of Ce": 0.0, "spin moment of Co": 0.0}, "volume_above_measured_percent": -3.8}, {"method": "vdW-DF2", "program": "VASP 6.6.1", "qualified_as": {"magnetic order": "its energy against the other sort of order wasn't established"}, "values": {"magnetic order": "ferromagnetic", "net spin moment": 0.19, "spin moment of Ce": 0.29, "spin moment of Co": 0.05}, "volume_above_measured_percent": 5.5}, {"method": "vdW-DF3-opt2", "program": "VASP 6.6.1", "values": {"magnetic order": "none", "net spin moment": 0.0, "spin moment of Ce": 0.0, "spin moment of Co": 0.0}, "volume_above_measured_percent": -3.3}], "meta-GGAs": [{"method": "LAK", "program": "VASP 6.6.1", "qualified_as": {"magnetic order": "its energy against the other sort of order wasn't established"}, "values": {"magnetic order": "ferrimagnetic", "net spin moment": 0.01, "spin moment of Ce": 0.77, "spin moment of Co": 1.16}, "volume_above_measured_percent": 3.9}, {"method": "MS2", "program": "VASP 6.6.1", "notes": ["In our tests on magnetic metals, MS2's runs in VASP on one structure settled in states up to 0.17 eV per atom apart."], "values": {"magnetic order": "ferrimagnetic", "net spin moment": 0.12, "spin moment of Ce": 0.59, "spin moment of Co": 0.71}, "volume_above_measured_percent": -3.1}, {"method": "revTPSS", "program": "VASP 6.6.1", "values": {"magnetic order": "none", "net spin moment": 0.0, "spin moment of Ce": 0.0, "spin moment of Co": 0.0}, "volume_above_measured_percent": -4.8}, {"method": "r²SCAN", "program": "our DFT code", "notes": ["In our tests r²SCAN made most magnetic metals' net moments too large, a few by over half. A weak moment can be several times too large, and even a large one may not be real."], "values": {"magnetic order": "ferrimagnetic", "net spin moment": 0.01, "spin moment of Ce": 0.54, "spin moment of Co": 0.73}, "volume_above_measured_percent": -2.3, "vCPU_hours": 3.7, "longest_run": "Our DFT code, r²SCAN single point (12 atoms, 288 k-points, spin-polarised, light settings): 2.5 min on 4 vCPUs (Intel Xeon)"}, {"method": "r²SCAN+D3", "program": "our DFT code", "notes": ["In our tests, without D3, r²SCAN made most magnetic metals' net moments too large, a few by over half. A weak moment can be several times too large, and even a large one may not be real."], "values": {"magnetic order": "ferrimagnetic", "net spin moment": 0.01, "spin moment of Ce": 0.52, "spin moment of Co": 0.7}, "volume_above_measured_percent": -3.6, "vCPU_hours": 2.8, "longest_run": "Our DFT code, r²SCAN+D3 single point (12 atoms, 288 k-points, spin-polarised, light settings): 1.7 min on 4 vCPUs (AMD EPYC)"}, {"method": "r²SCAN+D4", "program": "our DFT code", "notes": ["In our tests, without D4, r²SCAN made most magnetic metals' net moments too large, a few by over half. A weak moment can be several times too large, and even a large one may not be real."], "values": {"magnetic order": "ferrimagnetic", "net spin moment": 0.01, "spin moment of Ce": 0.53, "spin moment of Co": 0.71}, "volume_above_measured_percent": -3.2, "vCPU_hours": 4.0, "longest_run": "Our DFT code, r²SCAN+D4 single point (12 atoms, 850 k-points, spin-polarised): 3.3 min on 16 vCPUs (Intel Xeon)"}, {"method": "r²SCAN+rVV10", "program": "our DFT code", "notes": ["In our tests, without rVV10, r²SCAN made most magnetic metals' net moments too large, a few by over half. A weak moment can be several times too large, and even a large one may not be real."], "values": {"magnetic order": "ferrimagnetic", "net spin moment": 0.0, "spin moment of Ce": 0.52, "spin moment of Co": 0.71}, "volume_above_measured_percent": -3.1, "vCPU_hours": 6.3, "longest_run": "Our DFT code, r²SCAN+rVV10 relaxation (12 atoms, 270 k-points, spin-polarised, 8 steps): 5.6 min on 16 vCPUs (Intel Xeon)"}], "hybrid functionals": [{"method": "B3LYP", "program": "our DFT code", "qualified_as": {"magnetic order": "its energy against the other sort of order wasn't established"}, "values": {"magnetic order": "ferrimagnetic", "net spin moment": 0.29, "spin moment of Ce": 0.96, "spin moment of Co": 1.17}, "volume_above_measured_percent": 4.0, "vCPU_hours": 19, "longest_run": "Our DFT code, B3LYP relaxation (6 atoms, 225 k-points, spin-polarised, 7 steps): 29 min on 16 vCPUs (Intel Xeon)"}, {"method": "HSE06", "program": "our DFT code", "qualified_as": {"magnetic order": "its energy against the other sort of order wasn't established"}, "values": {"magnetic order": "ferrimagnetic", "net spin moment": 0.08, "spin moment of Ce": 1.02, "spin moment of Co": 1.46}, "volume_above_measured_percent": 3.8, "vCPU_hours": 17, "longest_run": "Our DFT code, HSE06 relaxation (6 atoms, 225 k-points, spin-polarised, 8 steps): 42 min on 16 vCPUs (AMD EPYC)"}, {"method": "HSE06+D3", "program": "our DFT code", "qualified_as": {"magnetic order": "its energy against the other sort of order wasn't established"}, "values": {"magnetic order": "ferrimagnetic", "net spin moment": 0.22, "spin moment of Ce": 0.91, "spin moment of Co": 1.24}, "volume_above_measured_percent": -3.4, "vCPU_hours": 17, "longest_run": "Our DFT code, HSE06+D3 relaxation (6 atoms, 225 k-points, spin-polarised, 5 steps): 16 min on 16 vCPUs (Intel Xeon)"}, {"method": "HSEsol", "program": "our DFT code", "qualified_as": {"magnetic order": "its energy against the other sort of order wasn't established"}, "values": {"magnetic order": "ferrimagnetic", "net spin moment": 0.22, "spin moment of Ce": 0.9, "spin moment of Co": 1.2}, "volume_above_measured_percent": -2.6, "vCPU_hours": 11, "longest_run": "Our DFT code, HSEsol relaxation (6 atoms, 225 k-points, spin-polarised, 5 steps): 6.0 min on 16 vCPUs (AMD EPYC)"}, {"method": "PBE0", "program": "our DFT code", "qualified_as": {"magnetic order": "its energy against the other sort of order wasn't established"}, "values": {"magnetic order": "ferrimagnetic", "net spin moment": 0.09, "spin moment of Ce": 1.04, "spin moment of Co": 1.44}, "volume_above_measured_percent": 3.2, "vCPU_hours": 23, "longest_run": "Our DFT code, PBE0 relaxation (6 atoms, 225 k-points, spin-polarised, 7 steps): 42 min on 16 vCPUs (Intel Xeon)"}, {"method": "r²SCAN0", "program": "our DFT code", "qualified_as": {"magnetic order": "its energy against the other sort of order wasn't established"}, "values": {"magnetic order": "ferrimagnetic", "net spin moment": 0.14, "spin moment of Ce": 1.07, "spin moment of Co": 1.7}, "volume_above_measured_percent": 7.0, "vCPU_hours": 23, "longest_run": "Our DFT code, r²SCAN0 relaxation (6 atoms, 225 k-points, spin-polarised, 7 steps): 46 min on 16 vCPUs (Intel Xeon)"}, {"method": "r²SCANh", "program": "our DFT code", "qualified_as": {"magnetic order": "its energy against the other sort of order wasn't established"}, "values": {"magnetic order": "ferrimagnetic", "net spin moment": 0.02, "spin moment of Ce": 0.66, "spin moment of Co": 1.15}, "volume_above_measured_percent": -1.2, "vCPU_hours": 9.0, "longest_run": "Our DFT code, r²SCANh relaxation (6 atoms, 225 k-points, spin-polarised, 5 steps): 6.0 min on 16 vCPUs (AMD EPYC)"}]}, "without_a_value": [{"methods": ["r²SCAN in VASP"], "why": "It gave no result. The electrons settled in another state when the bands were calculated."}, {"methods": ["PBE+U in our DFT code"], "why": "Our set-up doesn't run it: PBE+U's Hubbard U and elements' energies were fitted to oxides, and don't hold in an alloy."}, {"methods": ["SCAN in VASP"], "why": "Our set-up doesn't run it."}, {"methods": ["OFR2 in VASP"], "why": "Our set-up doesn't run it."}]}